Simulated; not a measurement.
{"formula": "PdSe", "space_group": "P4_2/m", "property": "band gap", "method": {"name": "HSE06, without phonons or spin–orbit coupling, but for the values that name the coupling", "program": "dft", "known_error": "In our tests on nine compounds of Pd, Pt or Ir without moments, none an oxide, fluoride or chloride, HSE06 missed the measured gap by 0.3 eV on average, either way."}, "notes": ["The change that spin–orbit coupling makes to the gap is from HSE06 made self-consistent with it."], "caution": "The crystal's structure or ground state is in some doubt; see the notes after the results.", "structure": {"cell": {"a": 6.789, "c": 6.96}, "sites": [["Pd", "2c", 0, 0.5, 0], ["Pd", "2e", 0, 0, 0.25], ["Pd", "4j", 0.4684, 0.26, 0], ["Se", "8k", 0.1934, 0.3077, 0.229]], "relaxed_in": "r²SCAN", "starting_structure": "a calculated one from the Materials Project"}, "values": {"band_gap_eV": 0.28, "gap_type": "indirect", "valence_top_at": "X", "conduction_bottom_at": "Γ", "least_direct_gap_eV": 0.69, "least_direct_gap_at": "Γ", "band_gap_with_spin_orbit_eV": 0.29, "least_direct_gap_with_spin_orbit_eV": 0.68}, "measured": ["Measured: band gap 0.2 eV (B34, polycrystal, thermal gap, n-type).", "Measured: band gap 0.2 eV (thermal gap)."], "ground_state": {"method": "r²SCAN", "program": "dft", "energy_above_hull_meV_per_atom": 0, "band_gap_eV": 0.0, "magnetic_order": "none"}, "notes_on_the_results": {"notes": ["The remaining notes are on the crystal's structure and ground state.", "The ground state's bands, in r²SCAN, touch or overlap only slightly, and that functional can close a real gap."]}, "run_times": {"this_property": ["HSE06 single point with band energies, 6 runs (16 atoms): from 73 s (32 k-points, bands at 3 k-points) to 2.7 min (54 k-points, bands at 3 k-points) on 16 vCPUs, summing to 10 min.", "HSE06 single point, 3 runs (16 atoms): from 26 s (3×3×3 k-mesh) to 94 s (54 k-points) on 16 vCPUs (AMD EPYC), summing to 3.4 min.", "r²SCAN+SOC single point with band energies (16 atoms, 96 k-points, with a search for the band edges): 8.1 min on 16 vCPUs (AMD EPYC).", "HSE06+SOC single point (16 atoms, 32 k-points): 13 min on 32 vCPUs (AMD EPYC).", "HSE06+SOC single point with band energies (16 atoms, 32 k-points, bands at 3 k-points): 19 min on 16 vCPUs (AMD EPYC).", "Together these used 18 vCPU-hours."]}}